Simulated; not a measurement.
{"formula": "Ba3SnP3", "space_group": "P2_1/c", "property": "Seebeck coefficient against doping and temperature", "of": {"carriers": "holes"}, "method": {"name": "Boltzmann equation at a constant relaxation time, on r²SCAN's bands with spin–orbit coupling and without rVV10", "program": "The DFT code and BoltzTraP2 26.3.1", "known_error": "In our only tests with gaps over 1 eV in r²SCAN, on three oxides and TiCoSb, whose gaps reach 2.2 eV, it fell short of all 14 measured coefficients, typically by a third. Our checks add no k-points between the lines that a note describes, so a value can occasionally be off by several times what they show, above all where many bands cross near an edge, as in a supercell."}, "notes": ["Each mass is that of one parabolic band with as many holes and the same conductivity or Seebeck coefficient. Those are of the holes alone, and count the undoped crystal's own among them.", "The values without an axis are for grains of all orientations side by side. In so low a symmetry the axes are the conductivity's principal ones, which are found anew at each doping and temperature.", "While one sign of carrier conducts, the coefficient depends on how the relaxation time changes with energy, and not on its length. The second set of values has scattering in proportion to the density of states, which in doped crystals missed measurements by more, nearly always falling short, and sometimes had the wrong sign.", "The highest power factor is sought among the dopings of 10¹⁷ to 10²¹ per cm³ that give the coefficient the carriers' own sign, and leave the Fermi level within 0.5 eV of the gap.", "Doping only moves the Fermi level in the static crystal's bands, which is crude at 10²¹ per cm³. Phonon drag and polarons are left out, and whether the crystal can be so doped or so heated isn't calculated."], "caution": "Some of these results are doubtful; see the notes after them.", "structure": {"cell": {"a": 8.819, "b": 12.697, "c": 8.625, "beta": 114.23}, "sites": [["Ba", "4e", 0.0001, 0.1648, 0.0088], ["Ba", "4e", 0.2321, 0.5696, 0.2016], ["Ba", "4e", 0.4396, 0.2053, 0.821], ["Sn", "4e", 0.3354, 0.5062, 0.8616], ["P", "4e", 0.1664, 0.1322, 0.433], ["P", "4e", 0.2574, 0.6972, 0.8749], ["P", "4e", 0.3407, 0.0314, 0.0806]], "relaxed_in": "r²SCAN+rVV10", "starting_structure": "a calculated one from the Materials Project"}, "values": {"net_doping_per_cm3": [1e+18, 1e+19, 1e+20, 1e+21], "seebeck_coefficient_microvolt_per_K": {"300 K": [501, 306, 133, 29], "600 K": [598, 400, 211, 58], "900 K": [570, 450, 256, 79]}, "seebeck_coefficient_with_scattering_by_density_of_states_microvolt_per_K": {"300 K": [441, 247, 80, -10], "600 K": [532, 335, 146, 14], "900 K": [538, 389, 196, 41]}, "seebeck_coefficient_by_axis_microvolt_per_K": {"best conducting": {"300 K": [502, 307, 135, 17], "600 K": [596, 398, 208, 46], "900 K": [579, 444, 250, 69]}, "second": {"300 K": [504, 309, 136, 48], "600 K": [608, 411, 223, 77], "900 K": [596, 465, 272, 95]}, "third": {"300 K": [480, 284, 105, 4], "600 K": [560, 363, 171, 29], "900 K": [346, 412, 222, 70]}}, "conductivity_over_relaxation_time_1e18_per_ohm_m_s": {"300 K": [0.049, 0.48, 4.3, 23], "600 K": [0.037, 0.37, 3.5, 20], "900 K": [0.033, 0.29, 2.7, 18]}, "conductivity_over_relaxation_time_by_axis_1e18_per_ohm_m_s": {"best conducting": {"300 K": [0.088, 0.87, 7.9, 41], "600 K": [0.068, 0.68, 6.3, 35], "900 K": [0.059, 0.51, 4.8, 30]}, "second": {"300 K": [0.046, 0.45, 4.1, 27], "600 K": [0.037, 0.37, 3.5, 24], "900 K": [0.035, 0.3, 2.9, 22]}, "third": {"300 K": [0.012, 0.12, 0.92, 2.2], "600 K": [0.0073, 0.072, 0.61, 2.1], "900 K": [0.0063, 0.047, 0.42, 2.0]}}, "undoped_seebeck_coefficient_microvolt_per_K": {"600 K": 289, "900 K": 230}, "undoped_seebeck_coefficient_with_scattering_by_density_of_states_microvolt_per_K": {"600 K": 446, "900 K": 344}, "undoped_seebeck_coefficient_by_axis_microvolt_per_K": {"best conducting": {"600 K": 368, "900 K": 303}, "second": {"600 K": 401, "900 K": 301}, "third": {"600 K": -366, "900 K": -328}}, "undoped_conductivity_over_relaxation_time_1e18_per_ohm_m_s": {"600 K": 0.0003, "900 K": 0.015}, "undoped_conductivity_over_relaxation_time_by_axis_1e18_per_ohm_m_s": {"best conducting": {"600 K": 0.00052, "900 K": 0.025}, "second": {"600 K": 0.00027, "900 K": 0.014}, "third": {"600 K": 0.00011, "900 K": 0.0051}}, "undoped_carriers_of_each_sign_per_cm3": {"600 K": 5200000000000000.0, "900 K": 3.4e+17}, "fermi_level_below_the_valence_band_top_eV": {"300 K": [-0.09, -0.02, 0.06, 0.23], "600 K": [-0.24, -0.12, 0.01, 0.22], "900 K": [-0.41, -0.24, -0.05, 0.2]}, "conductivity_mass_in_electron_masses": {"300 K": [0.58, 0.59, 0.65, 1.2], "600 K": [0.75, 0.76, 0.81, 1.4], "900 K": [0.98, 0.99, 1.0, 1.6]}, "seebeck_mass_in_electron_masses": {"300 K": [1.1, 1.1, 1.1, 0.96], "600 K": [1.1, 1.1, 1.1, 0.98], "900 K": [1.1, 1.1, 1.1, 0.92]}, "highest_power_factor_over_relaxation_time_1e10_W_per_m_K2_s": {"300 K": 7.7, "600 K": 16, "900 K": 21}, "doping_at_that_power_factor_per_cm3": {"300 K": 9e+19, "600 K": 2e+20, "900 K": 3e+20}, "seebeck_coefficient_at_that_power_factor_microvolt_per_K": {"300 K": 140, "600 K": 165, "900 K": 179}, "gap_of_these_bands_eV": 1.04}, "ground_state": {"method": "r²SCAN+rVV10", "program": "dft", "energy_above_hull_meV_per_atom": 0, "magnetic_order": "none"}, "notes_on_the_results": {"notes": ["The undoped crystal's own electrons and holes change the coefficient by 10 μV/K or more up to 10¹⁸ per cm³ at 900 K, and the second set's often at heavier doping and lower temperature too. Those values hang on the gap, and on giving electrons and holes the same relaxation time. r²SCAN usually makes a gap too narrow. HSE06 gives these bands a gap of 1.37 eV.", "The bands have a gap of 1.04 eV, against a gap of 1.05 eV without spin–orbit coupling.", "The sums count the calculated bands' states within 1.2 eV of the band edges, with BoltzTraP2's limit on the Fermi function's argument (fd._FD_XMAX) set to 60. For the second set, our script finds the mean squared velocity at each energy in bins of 0.005 meV, on up to eight randomly shifted k-meshes.", "BoltzTraP2 interpolated the bands from 954 k-points that symmetry leaves distinct, and misses further points near the edges by about 1 meV. The crystal's lattice planes lie up to 12.7 Å apart, so each k-point near a band edge was put on a line of 16 across the zone, at right angles to those planes. As a check, the sums were repeated with lines of half as many, and with a Fourier series that is smoother from one line to the next, each time with other random shifts. That changes the given tables of Seebeck coefficients and conductivities by 5% or less, with a coefficient's size taken as at least 86 μV/K and at most 500.", "The undoped values hang on the gap, and the coefficient above all on the assumption that electrons and holes have the same relaxation time. At 600 K they hold only for a perfect crystal, since a real one's defects can outnumber so few carriers. At 300 K so few carriers cross the gap that they aren't given.", "The remaining notes are on the crystal's structure and ground state.", "At its size, the gap in r²SCAN+rVV10 is typically 20 to 40% too narrow, by our tests, and can be under half the real one."]}, "run_times": {"this_property": ["r²SCAN single point (28 atoms, 12 k-points): 24 s on 4 vCPUs (AMD EPYC).", "r²SCAN single point (28 atoms, 48 k-points): 22 s on 16 vCPUs (AMD EPYC).", "r²SCAN single point with band energies, 3 runs (28 atoms, 12 k-points): from 11 s (bands at 10 k-points) to 31 s (bands at 49 k-points) on 16 vCPUs (AMD EPYC), summing to 57 s.", "r²SCAN+SOC single point with band energies, 3 runs (28 atoms, 12 k-points): from 51 s (bands at 20 k-points) to 3.8 min (bands at 120 k-points) on 16 vCPUs (AMD EPYC), summing to 7.8 min.", "r²SCAN+SOC single point with band energies, 5 runs (28 atoms, 12 k-points, bands at 143 k-points): 5.2 to 13 min each on 16 vCPUs (Intel Xeon), summing to 45 min.", "BoltzTraP2, band interpolation and Boltzmann transport, 3 runs (28 atoms, 24 bands): from 14 s (496 irreducible k-points) to 22 s (954 irreducible k-points) on 4 vCPUs, summing to 52 s.", "Together these used 15 vCPU-hours."]}}